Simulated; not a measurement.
{"formula": "C2H8NO6P", "space_group": "P2_1/c", "property": "electric field gradients and quadrupole couplings", "method": {"name": "r²SCAN+rVV10", "program": "dft", "known_error": "In our tests on 74 crystals, 83 quadrupole couplings of various elements lay typically 10% from the measured ones, and within 25% four times in five, though small ones can be far off."}, "notes": ["The gradients are for atoms at rest. Vzz is the tensor's principal value of largest size. A coupling is the size of eQVzz/h, for the isotope's tabulated quadrupole moment Q (Stone, IAEA, INDC(NDS)-0833, 2021). A site's number counts its element's sites in the structure's order.", "Our tests had no ²H, and no ¹⁴N in a molecule. Where water or a CH₃, NH₃ or NH₄ group turns, a measured coupling is an average, and can be far smaller.", "The remaining notes are on the crystal's structure and ground state.", "In a crystal of molecules, the gap in r²SCAN+rVV10 was typically 35 to 45% narrower than by G₀W₀ in our tests."], "caution": "Some of these results are doubtful; see the notes after them.", "structure": {"cell": {"a": 9.493, "b": 7.65, "c": 9.174, "beta": 114.36}, "sites": [["C", "4e", 0.0141, 0.0882, 0.2772], ["C", "4e", 0.1365, 0.6443, 0.2198], ["H", "4e", 0.1144, 0.7479, 0.1315], ["H", "4e", 0.1246, 0.0633, 0.1418], ["H", "4e", 0.1838, 0.5333, 0.1806], ["H", "4e", 0.221, 0.6723, 0.9032], ["H", "4e", 0.2616, 0.6215, 0.4691], ["H", "4e", 0.3594, 0.7196, 0.3749], ["H", "4e", 0.3691, 0.2223, 0.9227], ["H", "4e", 0.4481, 0.0501, 0.6237], ["P", "4e", 0.3989, 0.1536, 0.2236], ["O", "4e", 0.0186, 0.1019, 0.1368], ["O", "4e", 0.119, 0.0322, 0.398], ["O", "4e", 0.2809, 0.011, 0.1469], ["O", "4e", 0.3355, 0.2033, 0.8039], ["O", "4e", 0.4462, 0.2497, 0.105], ["O", "4e", 0.4512, 0.5813, 0.1376], ["N", "4e", 0.2513, 0.706, 0.3767]], "relaxed_in": "r²SCAN+rVV10", "starting_structure": "a measured one from the Crystallography Open Database"}, "values": {"sites": {"C1": {"Vzz_1e21_V_per_m2": 3.84, "asymmetry": 0.72}, "C2": {"Vzz_1e21_V_per_m2": 3.71, "asymmetry": 0.37}, "H1": {"Vzz_1e21_V_per_m2": 2.68, "asymmetry": 0.06, "isotope": "2H", "quadrupole_coupling_size_MHz": 0.185, "highest_NQR_line_MHz": 0.142}, "H2": {"Vzz_1e21_V_per_m2": 1.85, "asymmetry": 0.1, "isotope": "2H", "quadrupole_coupling_size_MHz": 0.128, "highest_NQR_line_MHz": 0.099}, "H3": {"Vzz_1e21_V_per_m2": 2.61, "asymmetry": 0.08, "isotope": "2H", "quadrupole_coupling_size_MHz": 0.181, "highest_NQR_line_MHz": 0.139}, "H4": {"Vzz_1e21_V_per_m2": 2.69, "asymmetry": 0.03, "isotope": "2H", "quadrupole_coupling_size_MHz": 0.186, "highest_NQR_line_MHz": 0.141}, "H5": {"Vzz_1e21_V_per_m2": 2.55, "asymmetry": 0.04, "isotope": "2H", "quadrupole_coupling_size_MHz": 0.176, "highest_NQR_line_MHz": 0.134}, "H6": {"Vzz_1e21_V_per_m2": 2.52, "asymmetry": 0.04, "isotope": "2H", "quadrupole_coupling_size_MHz": 0.174, "highest_NQR_line_MHz": 0.132}, "H7": {"Vzz_1e21_V_per_m2": 2.39, "asymmetry": 0.15, "isotope": "2H", "quadrupole_coupling_size_MHz": 0.165, "highest_NQR_line_MHz": 0.13}, "H8": {"Vzz_1e21_V_per_m2": 2.39, "asymmetry": 0.1, "isotope": "2H", "quadrupole_coupling_size_MHz": 0.165, "highest_NQR_line_MHz": 0.128}, "P": {"Vzz_1e21_V_per_m2": 2.84, "asymmetry": 0.96}, "O1": {"Vzz_1e21_V_per_m2": 11.9, "asymmetry": 0.03, "isotope": "17O", "quadrupole_coupling_size_MHz": 7.35, "highest_NQR_line_MHz": 2.2}, "O2": {"Vzz_1e21_V_per_m2": -14.2, "asymmetry": 0.2, "isotope": "17O", "quadrupole_coupling_size_MHz": 8.79, "highest_NQR_line_MHz": 2.62}, "O3": {"Vzz_1e21_V_per_m2": 7.86, "asymmetry": 0.38, "isotope": "17O", "quadrupole_coupling_size_MHz": 4.86, "highest_NQR_line_MHz": 1.42}, "O4": {"Vzz_1e21_V_per_m2": 11.4, "asymmetry": 0.75, "isotope": "17O", "quadrupole_coupling_size_MHz": 7.04, "highest_NQR_line_MHz": 1.94}, "O5": {"Vzz_1e21_V_per_m2": 8.07, "asymmetry": 0.14, "isotope": "17O", "quadrupole_coupling_size_MHz": 5.0, "highest_NQR_line_MHz": 1.49}, "O6": {"Vzz_1e21_V_per_m2": 11.3, "asymmetry": 0.76, "isotope": "17O", "quadrupole_coupling_size_MHz": 7.0, "highest_NQR_line_MHz": 1.93}, "N": {"Vzz_1e21_V_per_m2": 2.66, "asymmetry": 0.13, "Vzz_axis": "towards a neighbouring C", "isotope": "14N", "quadrupole_coupling_size_MHz": 1.31, "highest_NQR_line_MHz": 1.03}}}, "ground_state": {"method": "r²SCAN+rVV10", "program": "dft", "energy_above_hull_meV_per_atom": 58, "magnetic_order": "none"}, "notes_on_the_results": {"notes": ["Among the atoms of N, Vzz lies along 2 different directions.", "By Löwdin's projections, N's p orbital along the axis of Vzz holds 1.26 electrons, and the two across it 1.42 each on average. These counts move charge from anions to cations, so they compare only between sites with like neighbours, and to about 0.03 electron. In our tests an imbalance of under 0.2 electron followed the gradient poorly.", "Where the asymmetry is near 1, Vzz's sign and axis say little."]}, "run_times": {"this_property": ["r²SCAN+rVV10 single point with electric field gradients (72 atoms, 64 k-points): 44 s on 16 vCPUs (Intel Xeon).", "r²SCAN+rVV10 single point (72 atoms, 64 k-points): 49 s on 16 vCPUs (Intel Xeon).", "Together these used 25 vCPU-minutes."]}}